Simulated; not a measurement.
{"formula": "SiC", "space_group": "F-43m", "property": "the elastic constants, and the bulk, shear and Young's moduli", "method": {"name": "small strains, starting from the crystal as relaxed in revPBE", "program": "our DFT code", "run_in": "revPBE", "as_run": ["Our DFT code strained the relaxed crystal, in revPBE."], "in_general": "The cell is strained slightly along each independent direction, its atoms are relaxed, and the elastic constants are read from the stresses, in the ground state's own method and magnetic order. The moduli are Hill's means for a dense polycrystal at 0 K. They say how a perfect crystal gives at first, and nothing of when it yields or breaks. Our DFT code, VASP or ABINIT gives the forces and stresses, and our own scripts fit the constants to them. Outside our DFT code they also relax the atoms, and they correct VASP's stress for its cutoff."}, "notes": ["Our DFT code strained the relaxed crystal, in revPBE."], "structure": {"cell": {"a": 4.396}, "sites": [["Si", "4a", 0, 0, 0], ["C", "4c", 0.25, 0.25, 0.25]], "relaxed_in": "revPBE", "starting_structure": "a measured one from the Crystallography Open Database"}, "values": {"bulk_modulus_in_GPa": 207, "shear_modulus_in_GPa": 184, "Young's_modulus_in_GPa": 425}, "notes_on_the_results": {"notes": ["Elastic constants in GPa (atoms relaxed under strains of about 1%): C₁₁ = 377, C₁₂ = 123, C₄₄ = 235.", "A polycrystal, by Hill's mean: bulk modulus 207 GPa, shear modulus 184 GPa, Young's modulus 425 GPa, Poisson's ratio 0.16."]}, "run_times": {"this_calculation": ["Our DFT code, revPBE relaxation in a fixed cell for the elastic constants, 2 runs (2 atoms, 10×10×10 k-mesh, 3 steps): 3 to 6 s each on 4 vCPUs (Intel Xeon)."]}}